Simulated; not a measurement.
{"formula": "TiNi4Pt", "space_group": "F-43m", "property": "plasma frequency and Fermi velocity", "method": {"name": "r²SCAN", "program": "The DFT code and BoltzTraP2 26.3.1", "known_error": "In our tests on 28 metals, its plasma frequencies missed the measured ones by 13% in the median and were mostly too high, most of all in the magnets Fe and FeSn, at 1.7 and 2.6 times the measured."}, "notes": ["BoltzTraP2 interpolated the bands from 256 irreducible k-points. The sums over the Fermi surface are at 300 K, without spin–orbit coupling. The plasma frequency is Drude's, unscreened. All electrons are taken to have one mean free path λ, which isn't calculated. Correlations that make electrons heavier are left out.", "These are the figures of the magnetic order that is given, and can change much with that order."], "caution": "The crystal's structure or ground state is in some doubt; see the notes after the results.", "values": {"plasma_frequency_eV": 3.0, "rms_fermi_velocity_1e5_m_per_s": 2.45, "resistivity_times_mean_free_path_1e-16_ohm_m2": 14.7, "spin_polarisation_of_current_percent": -11}, "structure": {"cell": {"a": 6.596}, "sites": [["Ti", "4a", 0, 0, 0], ["Ni", "16e", 0.6245, 0.6245, 0.6245], ["Pt", "4c", 0.25, 0.25, 0.25]], "relaxed_in": "r²SCAN", "starting_structure": "a calculated one from the Alexandria database"}, "ground_state": {"method": "r²SCAN", "program": "dft", "energy_above_hull_meV_per_atom": 48, "magnetic_order": "ferromagnetic"}, "notes_on_the_results": {"notes": ["The mean plasma frequency is 2.00 eV for the majority spin and 2.23 eV for the minority spin, which add in squares. In these sums the two spins have 0.19 and 0.49 states per eV and atom, with root-mean-square velocities of 3.08 and 2.15 × 10⁵ m/s. With one relaxation time, the current's spin polarisation is 11%, in favour of the minority spin.", "The remaining notes are on the crystal's structure and ground state.", "DFT often gives a metal weak moments that the real one lacks, so this one's may not be real."]}, "run_times": {"this_property": ["r²SCAN single point with band energies, 2 runs (6 atoms, 11×11×11 k-mesh, spin-polarised): 22 s (bands at 45 k-points) and 26 s (bands at 104 k-points) on 4 vCPUs (AMD EPYC).", "r²SCAN single point with band energies, 3 runs (6 atoms, 11×11×11 k-mesh, spin-polarised): from 12 s to 22 s (both of those: bands at 320 k-points) on 16 vCPUs (AMD EPYC), summing to 46 s.", "BoltzTraP2, band interpolation and Boltzmann transport, 3 runs (6 atoms): from 6 s (12 bands, 45 irreducible k-points) to 9 s (13 bands, 256 irreducible k-points) on 4 vCPUs (Intel Xeon), summing to 22 s.", "Together these used 17 vCPU-minutes."]}}